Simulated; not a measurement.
{"material": "amorphous Ni₆₆Si₂₇P₇", "nominal_atomic_percent": {"Ni": 66.0, "P": 7.0, "Si": 27.0}, "how_its_cells_were_made": "The learned potential PET-MAD-S 1.6 cooled 6 melts of about 100 atoms (starting temperature 1400 to 2000 K) at 16 to 22 K/ps, with its pressure corrected to DFT's, to 45% of their starting temperature, and then to 300 K in a few ps. VASP, in r²SCAN at one k-point, without spin, then relaxed each glass's atoms and volume at 0 K. So fast a quench leaves more disorder than a real glass has, and the composition may really crystallise or unmix.", "cell": "Number 1 of 6. One cell's values scatter about the glass's.", "atoms_in_the_cell": {"Ni": 65, "P": 6, "Si": 27}, "structure": {"method": "A learned potential's quench, relaxed in r²SCAN by VASP.", "cubic_cell_side_angstrom": 10.263, "positions_angstrom": {"Ni": [[4.52, 9.34, 0.07], [9.97, 4.34, 7.5], [7.55, 1.55, 5.13], [7.02, 6.44, 5.08], [9.03, 9.82, 5.0], [3.44, 8.27, 7.75], [2.11, 0.11, 6.99], [0.91, 0.47, 0.25], [3.4, 3.19, 1.01], [7.8, 0.17, 7.32], [3.29, 6.23, 5.44], [6.35, 1.56, 8.89], [10.21, 0.6, 8.13], [7.02, 5.62, 7.47], [8.87, 6.84, 0.77], [1.77, 4.6, 8.9], [5.74, 2.38, 2.51], [5.18, 8.02, 4.64], [6.47, 6.53, 2.62], [5.14, 2.62, 4.95], [4.09, 5.23, 9.7], [6.82, 8.2, 0.65], [8.79, 5.24, 3.94], [9.41, 3.24, 5.36], [4.74, 4.5, 6.57], [3.28, 9.07, 3.5], [7.94, 7.92, 6.88], [1.89, 8.03, 1.85], [1.41, 2.52, 7.48], [4.25, 0.55, 8.14], [8.16, 3.03, 3.25], [8.88, 9.0, 9.19], [1.03, 4.12, 1.01], [6.66, 5.6, 0.11], [2.46, 4.63, 3.23], [1.18, 9.49, 4.8], [9.99, 1.21, 3.57], [5.46, 7.33, 8.88], [8.88, 0.01, 1.26], [8.94, 4.41, 1.38], [6.32, 0.32, 1.06], [7.34, 8.91, 3.08], [3.06, 7.49, 10.02], [9.83, 6.78, 8.1], [5.53, 0.29, 3.99], [3.79, 3.0, 8.59], [3.8, 0.73, 2.06], [1.44, 7.58, 6.43], [1.7, 2.22, 2.49], [3.05, 1.0, 4.53], [7.75, 2.26, 0.93], [0.91, 6.54, 0.04], [1.06, 8.63, 8.79], [5.61, 9.06, 7.02], [10.06, 2.72, 9.54], [5.68, 3.36, 0.2], [0.37, 6.16, 2.53], [9.77, 7.45, 4.85], [3.83, 6.85, 2.89], [1.65, 2.94, 5.01], [0.86, 5.32, 5.2], [6.83, 3.06, 6.94], [4.8, 4.77, 2.15], [9.98, 8.85, 2.85], [7.87, 3.68, 9.07]], "P": [[8.57, 7.13, 2.95], [2.01, 6.64, 8.29], [5.75, 4.2, 8.53], [6.87, 4.2, 1.88], [2.65, 9.9, 9.33], [3.71, 2.76, 3.25]], "Si": [[5.17, 8.91, 2.32], [9.67, 5.02, 9.64], [7.6, 0.88, 2.96], [8.45, 0.98, 9.53], [3.46, 2.08, 6.51], [1.56, 0.0, 2.64], [9.91, 2.15, 1.48], [4.55, 1.44, 0.05], [5.06, 5.49, 4.33], [1.74, 7.24, 4.07], [9.97, 8.97, 6.89], [8.92, 2.33, 7.42], [7.08, 4.07, 5.01], [7.73, 7.09, 9.06], [6.51, 9.48, 9.07], [9.0, 5.8, 6.15], [5.2, 6.82, 6.65], [0.24, 3.87, 3.32], [3.41, 9.07, 5.69], [4.93, 6.88, 0.84], [0.34, 1.17, 5.83], [6.95, 9.31, 5.3], [1.96, 2.37, 9.82], [2.65, 5.69, 1.24], [0.07, 8.57, 0.62], [5.77, 1.03, 6.47], [2.4, 4.49, 6.69]]}}, "density": {"method": "The volume that VASP's r²SCAN gave after the learned potential's quench.", "known_error": "Against 31 measured amorphous metals it was 3% high on average, and its root-mean-square error in a change was 9%.", "g_per_cm3": 7.31}, "resistivity": {"method": "Calculated by the Kubo–Greenwood formula, in r²SCAN without spin, by our plane-wave PAW DFT code, at 500 eV on a shifted 3×3×3 mesh. The formula's delta function is broadened to a half-width of 0.1 eV at 1/e of its height. The conductivity is averaged over the axes. The structure is VASP's relaxed one, with no thermal motion, so the temperature enters only by the Fermi function. Spin–orbit coupling, localisation beyond the cell, and a real sample's impurities, voids and surfaces are left out.", "known_error": "It narrowly missed our bar on 93 measured amorphous metals with under 40% of Mn, Fe and Co. It was about 10% low on average, and the root-mean-square error of the logarithm was 26% (32% among films), against 53% for one constant. By a split made afterwards, the 71 that are based on transition metals give 21% against 28%, with 83% of clearly different pairs in the right order, where our bar is 85%. All ten that measure over 300 µΩ cm came out at 0.4 to 0.7 of that. Only one of the 93 held nitrogen, and none was a boride or phosphide of an early transition metal.", "cautions": ["Some of these results are doubtful; see the notes after them."], "at_300_k_microohm_cm": 157.0, "at_other_broadenings_microohm_cm": {"0.05 eV": 194.0, "0.2 eV": 154.0, "0.4 eV": 157.0}, "notes_on_the_results": {"cautions": ["Halving or doubling the broadening changes it by over a fifth, so it isn't converged.", "Among the checked alloys that were calculated at 100 to 200 µΩ cm, one constant did as well as this method (22%), so a small difference from another such alloy may not be real."]}}, "density_of_states": {"method": "Our sums over the same levels, in r²SCAN without spin, by our plane-wave PAW DFT code, each broadened by exp(−x²/s²) with s = 0.15 eV, and counting both spins.", "known_error": "It wasn't checked against measurements. A measured Sommerfeld coefficient is larger than the bare one, by the electrons' coupling to vibrations and spins.", "at_the_fermi_level_per_ev_and_atom": 0.42}, "run_times": ["r²SCAN ground state and Kubo–Greenwood sums in our DFT code (98 atoms): 160 s on 16 vCPUs (AMD EPYC)."]}